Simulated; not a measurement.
{"formula": "BaCaAuTe3", "space_group": "Cmcm", "property": "plasma frequency and Fermi velocity", "method": {"name": "r²SCAN+rVV10", "program": "The DFT code and BoltzTraP2 26.3.1", "known_error": "In our tests on 28 metals, its plasma frequencies missed the measured ones by 13% in the median and were mostly too high, most of all in the magnets Fe and FeSn, at 1.7 and 2.6 times the measured."}, "notes": ["BoltzTraP2 interpolated the bands from 114 irreducible k-points. The sums over the Fermi surface are at 300 K, without spin–orbit coupling. The plasma frequency is Drude's, unscreened. All electrons are taken to have one mean free path λ, which isn't calculated. Correlations that make electrons heavier are left out."], "structure": {"cell": {"a": 4.52, "b": 14.639, "c": 11.653}, "sites": [["Ba", "4c", 0, 0.2449, 0.25], ["Ca", "4a", 0, 0, 0], ["Au", "4c", 0, 0.5337, 0.25], ["Te", "4c", 0, 0.9271, 0.25], ["Te", "8f", 0, 0.3539, 0.5584]], "relaxed_in": "r²SCAN+rVV10", "starting_structure": "a calculated one from the Alexandria database"}, "values": {"plasma_frequency_eV": 2.04, "rms_fermi_velocity_1e5_m_per_s": 3.13, "resistivity_times_mean_free_path_1e-16_ohm_m2": 38.2, "lowest_plasma_frequency_eV": 1.55, "highest_plasma_frequency_eV": 2.5, "resistivity_times_mean_free_path_along_best_axis_1e-16_ohm_m2": 26.3, "resistivity_times_mean_free_path_along_worst_axis_1e-16_ohm_m2": 66.6}, "ground_state": {"method": "r²SCAN+rVV10", "program": "dft", "energy_above_hull_meV_per_atom": 92, "magnetic_order": "none"}, "notes_on_the_results": {"notes": ["The plasma frequency is 2.50 eV along a, 1.95 along b and 1.55 along c, with a root mean square of 2.04. On their own k-mesh, these sums have 0.52 states per eV and atom at the Fermi level.", "The resistivity times λ is 26.3 × 10⁻¹⁶ Ω m² along a, 39.3 along b and 66.6 along c, with a harmonic mean of 38.2."]}, "run_times": {"this_property": ["r²SCAN+rVV10 single point with band energies, 3 runs (12 atoms, 144 k-points): from 19 s (bands at 50 k-points) to 46 s (bands at 320 k-points) on 16 vCPUs (Intel Xeon), summing to 92 s.", "BoltzTraP2, band interpolation and Boltzmann transport, 2 runs (12 atoms, 7 bands): 2 s (50 irreducible k-points) and 2 s (114 irreducible k-points) on 4 vCPUs (AMD EPYC).", "Together these used 25 vCPU-minutes."]}}